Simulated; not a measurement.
{"formula": "CaIrInSn", "space_group": "C2/m", "property": "orbital make-up of the electronic states", "method": {"name": "r²SCAN, with Löwdin's projections of the states", "program": "our DFT code", "known_error": "In our tests on 61 crystals, our DFT code and VASP agreed within 0.05 eV on a centre and 1 point on a share nine times in ten, but another choice of orbitals often changes a share by 10 to 60% of itself, and typically moves a centre by 0.1 eV, or by 0.3 for an early metal's d and 0.7 for a metal's p."}, "notes": ["Our DFT code projects the states on free atoms' orbitals, made orthogonal by Löwdin's method, and our own script averages over energy, so counts and shares are approximate.", "A shell's centre is the mean energy of the middle 80% of its filled states, over all its element's atoms, and its marks are the means around their 10% and 90% points. Its count includes its share of the bonds, so a formally empty shell has one too.", "Energies are from the Fermi level, and states are counted down to −12 eV, or −17 for In 5s, In 5p, Sn 5s and Sn 5p. A shell may have gaps between its marks, so its centre is a mean and needn't be a level. Weight in a distant band can pull a mark far out, and the centre too.", "Densities of states are of both spins, and are converged to about 5%, except beside narrow peaks and in dips. Those at the Fermi level are averaged over about 0.1 eV, so beside a steep edge they take in its tail.", "The rest of the states lies in shells that aren't named, such as most elements' outer s, or in no orbital, as between the atoms. Most metals' empty p shells aren't projected on, so their neighbours' counts and shares take in part of that weight.", "The empty d shell of Ca is projected on for the shares, and not for the counts.", "The d shell of Ca is wide enough to take in part of the neighbours' states, so its weight at the Fermi level can be too high.", "These states are calculated without spin–orbit coupling, which would split In 5p, Ir 5d and Sn 5p."], "structure": {"cell": {"a": 10.689, "b": 4.369, "c": 7.664, "beta": 90.6}, "sites": [["Ca", "4i", 0.0669, 0, 0.2513], ["Ir", "4i", 0.2132, 0, 0.7388], ["In", "4i", 0.3514, 0, 0.0459], ["Sn", "4i", 0.3545, 0, 0.4464]], "relaxed_in": "r²SCAN", "starting_structure": "a calculated one from the Open Quantum Materials Database"}, "values": {"filled_shells": {"Ir 5d": {"electrons_per_atom": 8.3, "centre_eV": -2.41, "lower_mark_eV": -4.2, "upper_mark_eV": -1.1}, "In 5s": {"electrons_per_atom": 1.2, "centre_eV": -5.77, "lower_mark_eV": -8.3, "upper_mark_eV": -1.9}, "In 5p": {"electrons_per_atom": 2.4, "centre_eV": -2.84, "lower_mark_eV": -6.8, "upper_mark_eV": -0.5}, "Sn 5s": {"electrons_per_atom": 1.5, "centre_eV": -7.74, "lower_mark_eV": -9.9, "upper_mark_eV": -2.7}, "Sn 5p": {"electrons_per_atom": 2.9, "centre_eV": -3.29, "lower_mark_eV": -6.7, "upper_mark_eV": -0.6}}, "states_at_the_fermi_level_per_eV_per_atom": 0.41, "mean_states_per_eV_per_atom_in_ranges_from_the_fermi_level": {"−1.5 to 0 eV": 0.57, "−0.3 to 0 eV": 0.43, "0 to 0.3 eV": 0.42, "0 to 1.5 eV": 0.31}, "shares_at_the_fermi_level_percent": {"Ir 5d": 27, "In 5p": 22, "Sn 5p": 22, "Ca 3d": 16, "Sn 5s": 2, "In 5s": 2, "the rest": 9}, "states_at_the_fermi_level_per_eV_per_atom_of_its_element": {"Ca 3d": 0.26, "Ir 5d": 0.44, "In 5s": 0.036, "In 5p": 0.36, "Sn 5s": 0.036, "Sn 5p": 0.36}}, "ground_state": {"method": "r²SCAN", "program": "our DFT code", "energy_above_hull_meV_per_atom": 0, "magnetic_order": "none"}, "notes_on_the_results": {"notes": ["Within 1.5 eV of the Fermi level the density of states, per eV and atom and averaged over about 0.1 eV, is highest (0.73) at −1.40 eV. Within 1.5 eV of the Fermi level it is lowest (0.19) at +1.20 eV."]}, "run_times": {"this_property": ["Our DFT code, r²SCAN single point with density of states, 2 runs (8 atoms, 405 k-points, 2,304-point k-mesh for the density of states): 66 s to 1.9 min each on 16 vCPUs (Intel Xeon).", "Of these, the runs added for the analysis of the shells (methods run: r²SCAN) used 30 vCPU-minutes.", "Of these, the runs added for the analysis of the Fermi level (methods run: r²SCAN) used 18 vCPU-minutes.", "A calculation may also rest on runs that weren't added for it."]}}